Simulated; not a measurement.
{"formula": "MgCu4Sb", "space_group": "F-43m", "property": "orbital make-up of the electronic states", "method": {"name": "r²SCAN, with Löwdin's projections of the states", "program": "our DFT code", "known_error": "In our tests on 61 crystals, our DFT code and VASP agreed within 0.05 eV on a centre and 1 point on a share nine times in ten, but another choice of orbitals often changes a share by 10 to 60% of itself, and typically moves a centre by 0.1 eV, or by 0.3 for an early metal's d and 0.7 for a metal's p."}, "notes": ["Our DFT code projects the states on free atoms' orbitals, made orthogonal by Löwdin's method, and our own script averages over energy, so counts and shares are approximate.", "A shell's centre is the mean energy of the middle 80% of its filled states, over all its element's atoms, and its marks are the means around their 10% and 90% points. Its count includes its share of the bonds, so a formally empty shell has one too.", "Energies are from the Fermi level, and states are counted down to −12 eV, or −17 for Sb 5s and Sb 5p. A shell may have gaps between its marks, so its centre is a mean and needn't be a level. Weight in a distant band can pull a mark far out, and the centre too.", "Densities of states are of both spins, and are converged to about 5%, except beside narrow peaks and in dips. Those at the Fermi level are averaged over about 0.1 eV, so beside a steep edge they take in its tail.", "These states are calculated without spin–orbit coupling, which would split Sb 5p."], "caution": "Some of these results are doubtful; see the notes after them.", "structure": {"cell": {"a": 7.053}, "sites": [["Mg", "4a", 0, 0, 0], ["Cu", "16e", 0.6257, 0.6257, 0.6257], ["Sb", "4c", 0.25, 0.25, 0.25]], "relaxed_in": "r²SCAN", "starting_structure": "a calculated one from the Alexandria database"}, "values": {"filled_shells": {"Cu 3d": {"electrons_per_atom": 9.8, "centre_eV": -3.36, "lower_mark_eV": -4.7, "upper_mark_eV": -2.2}, "Sb 5s": {"electrons_per_atom": 1.8, "centre_eV": -9.87, "lower_mark_eV": -11.6, "upper_mark_eV": -2.4}, "Sb 5p": {"electrons_per_atom": 4.0, "centre_eV": -4.4, "lower_mark_eV": -7.2, "upper_mark_eV": -1.2}}, "states_at_the_fermi_level_per_eV_per_atom": 0.33, "mean_states_per_eV_per_atom_in_ranges_from_the_fermi_level": {"−1.5 to 0 eV": 0.29, "−0.3 to 0 eV": 0.39, "0 to 0.3 eV": 0.31, "0 to 1.5 eV": 0.28}, "shares_at_the_fermi_level_percent": {"Sb 5p": 19, "Cu 3d": 16, "Sb 5s": 8, "the rest": 56}, "states_at_the_fermi_level_per_eV_per_atom_of_its_element": {"Cu 3d": 0.08, "Sb 5s": 0.16, "Sb 5p": 0.38}}, "ground_state": {"method": "r²SCAN", "program": "our DFT code", "energy_above_hull_meV_per_atom": 122, "magnetic_order": "none"}, "notes_on_the_results": {"notes": ["Within 1.5 eV of the Fermi level the density of states, per eV and atom and averaged over about 0.1 eV, is highest (0.82) at the lower end of that range. Within 1.5 eV of the Fermi level it is lowest (0.073) at −0.55 eV.", "The rest of the states lies in shells that aren't named, such as most elements' outer s, or in no orbital, as between the atoms. At the Fermi level it is so large that the named shells are a poor description. Most metals' empty p shells aren't projected on, so their neighbours' counts and shares take in part of that weight."]}, "run_times": {"this_property": ["Our DFT code, r²SCAN single point with density of states (6 atoms, 9×9×9 k-mesh, 16×16×16 k-mesh for the density of states): 38 s on 4 vCPUs (Intel Xeon)."]}}